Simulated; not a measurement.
{"formula": "C12H16B2Mg", "space_group": "P2_1/c", "property": "band gap", "method": {"name": "HSE06, without phonons or spin–orbit coupling, but for the values that name the coupling", "program": "dft", "known_error": "In our tests on crystals of molecules or rare-gas atoms, HSE06's gap was 2 to 4.6 eV narrower than our G₀W₀'s and 3.8 narrower than one measured band gap, though 0.3 above one edge of absorption."}, "notes": ["HSE06's band edges were sought on its k-mesh, at points where the ground state's bands lie at or near their edges, and where its own levels pointed to a narrower gap. So a place that symmetry doesn't fix is usually taken from those bands, and is only rough.", "Coordinates of k are in the reciprocal axes of the conventional cell."], "values": {"band_gap_eV": 4.11, "gap_type": "indirect", "valence_top_at": "zone-boundary point k = (0.5, 0, 0)", "conduction_bottom_at": "near k = (0.2, 0, −0.56)", "least_direct_gap_eV": 4.15, "least_direct_gap_at": "zone-boundary point k = (0.5, 0, 0)", "band_gap_with_spin_orbit_eV": 4.11}, "structure": {"cell": {"a": 6.411, "b": 8.165, "c": 11.44, "beta": 101.41}, "sites": [["Mg", "2a", 0, 0, 0], ["B", "4e", 0.2098, 0.2437, 0.9802], ["C", "4e", 0.0249, 0.7138, 0.0272], ["C", "4e", 0.0709, 0.0532, 0.8043], ["C", "4e", 0.1393, 0.6056, 0.7], ["C", "4e", 0.1847, 0.7207, 0.6168], ["C", "4e", 0.2416, 0.112, 0.8906], ["C", "4e", 0.3954, 0.1851, 0.5795], ["H", "4e", 0.0973, 0.5388, 0.2402], ["H", "4e", 0.078, 0.6293, 0.9655], ["H", "4e", 0.2672, 0.5554, 0.7664], ["H", "4e", 0.35, 0.7556, 0.6222], ["H", "4e", 0.3964, 0.0584, 0.8882], ["H", "4e", 0.372, 0.2158, 0.6693], ["H", "4e", 0.4001, 0.051, 0.5766], ["H", "4e", 0.5531, 0.2299, 0.5722]], "relaxed_in": "r²SCAN+rVV10", "starting_structure": "a measured one from the Crystallography Open Database"}, "ground_state": {"method": "r²SCAN+rVV10", "program": "dft", "energy_above_hull_meV_per_atom": 109, "band_gap_eV": 3.41, "magnetic_order": "none"}, "notes_on_the_results": {"notes": ["Spin–orbit coupling doesn't change the gap in r²SCAN on this structure, and so is taken not to change HSE06's.", "The remaining notes are on the crystal's structure and ground state.", "Its volume ends 8% smaller than in the measured structure from which it began. The calculation leaves out thermal and zero-point expansion."]}, "run_times": {"this_property": ["HSE06 single point with band energies (62 atoms, 12 k-points, bands at 7 k-points): 20 s on 16 vCPUs (AMD EPYC).", "r²SCAN single point, 2 runs (62 atoms): 7 s (16 k-points) and 10 s (72 k-points) on 16 vCPUs (AMD EPYC).", "r²SCAN single point with band energies, 3 runs (62 atoms, 16 k-points): from 6 s (bands at 11 k-points) to 14 s (bands at 70 k-points) on 16 vCPUs, summing to 32 s.", "r²SCAN+SOC single point with band energies (62 atoms, 16 k-points, with a search for the band edges over many further k-points): 27 s on 16 vCPUs (Intel Xeon).", "Together these used 26 vCPU-minutes.", "Of these, the runs added for a study of the band edges with spin–orbit coupling (methods run: r²SCAN, r²SCAN+SOC) used 20 vCPU-minutes.", "A calculation may also rest on runs that weren't added for it."]}}